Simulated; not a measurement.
{"formula": "AgZn2GaSe4", "space_group": "I-42m", "property": "point defect", "of": {"defect": "Zn vacancy"}, "method": {"name": "HSE06 supercell at one k-point, with the atoms held where r²SCAN left them after a search in PBEsol, and corrected for its size", "program": "VASP 6.6.1, with our DFT code for the band gap and the permittivities, and pydefect 0.10.1 for the correction", "known_error": "This sort of defect wasn't checked systematically, but donors' levels deeper than 0.1 eV were 0.3 eV from measured ones on average, and anion vacancies' 0.5 eV."}, "notes": ["Charges from +4 to −2 were calculated, in a supercell of 48 atoms whose images lie 10.8 Å apart. There, at one mean-value k-point, away from Γ, VASP relaxed 30 defect structures with PBEsol, and then, with r²SCAN, the best at each charge that the defect held. A relaxation stops, often at its first step in the second functional, once it is predicted to gain under 4 meV more in the first or 8 meV in the second, and that gain is counted. One that runs out of steps may have up to 50 meV left. The size correction (after Kumagai and Oba) uses a static permittivity of 10.0 to 10.1 by axis.", "VASP then ran HSE06 on six of the defect's structures and on the perfect cell, with the atoms held. Those are the states that were stable in r²SCAN or might become so, and the hybrid hasn't tested any other charge. The valence-band top is the perfect cell's highest level, moved by r²SCAN's step from its k-point to the true top, and the gap of 1.8 eV is HSE06's by our DFT code.", "Only the nearest neighbours are listed, so longer bonds may be left out.", "The remaining notes are on the crystal's structure and ground state.", "r²SCAN puts Cu's and Ag's filled d levels too high, so such a compound's gap is typically 0.6 to 1.1 eV too narrow, and can close."], "caution": "Some of these results are doubtful; see the notes after them.", "structure": {"cell": {"a": 5.823, "c": 11.212}, "sites": [["Ag", "2a", 0, 0, 0], ["Zn", "4d", 0, 0.5, 0.25], ["Ga", "2b", 0, 0, 0.5], ["Se", "8i", 0.2346, 0.2346, 0.3707]], "relaxed_in": "r²SCAN", "starting_structure": "a calculated one from the Materials Project"}, "values": {"host_band_gap_eV": 1.84, "stable_charges": [2, 0, -1, -2], "transition_levels": [{"charges": "+2/0", "above_valence_band_eV": 0.21, "below_conduction_band_eV": 1.63}, {"charges": "0/-1", "above_valence_band_eV": null, "below_conduction_band_eV": null}, {"charges": "-1/-2", "above_valence_band_eV": null, "below_conduction_band_eV": null}]}, "ground_state": {"method": "r²SCAN", "program": "our DFT code", "energy_above_hull_meV_per_atom": 9, "magnetic_order": "none"}, "notes_on_the_results": {"notes": ["A carrier is widely spread in the hybrid. In so small a cell its exchange with itself and the size correction then make its level too deep, so that isn't settled. In our tests such acceptors came out 0.15 to 0.35 eV deeper than measured.", "As the Fermi level rises through the gap, the defect's charge goes from +2 to 0, then −1, then −2. (+2/0) lies 0.21 eV above the valence-band top and 1.63 eV below the conduction-band bottom. It takes more than one electron at once (negative U), and there the charge +1 lies 0.21 eV higher. (0/−1) isn't settled, and came out 0.37 eV above the valence-band top and 1.46 eV below the conduction-band bottom. (−1/−2) isn't settled, and came out 0.67 eV above the valence-band top and 1.16 eV below the conduction-band bottom.", "Counting from the valence-band top, the study from r²SCAN's energies, in the same gap, has (+2/0) at 0.12 eV; (0/−1) at 0.30 eV; (−1/−2) at 0.49 eV.", "At a charge of −2, its 4 nearest Se (at first 2.47 Å away) move about 0.1 Å inwards. At a charge of −1, with one unpaired electron and 53% of the atoms' spin on five Se, its 4 nearest Se (at first 2.47 Å away) move about 0.1 Å inwards. At a charge of 0, its 4 nearest Se (at first 2.47 Å away) move by 0.1 to 0.6 Å inwards, and two Se have formed a bond of 2.43 Å. At a charge of +2, one Se atom nearby moves 2.0 Å towards the site, and then has 2 Se at 2.37 to 2.44 Å and 1 Ag at 2.66 Å.", "At a charge of −1 a carrier has a wide orbital, which in so small a cell gains up to 0.11 eV too much by exchange with itself, so it may be bound that much less.", "At a charge of 0 or above, the vacancy's holes can bond the anions around it in many ways. So further starting structures brought those anions together, or moved one towards the empty site. The most promising new structures, if any, were also relaxed in r²SCAN, and count where it finds them clearly lower. A still lower one isn't ruled out. That near the valence-band top, and at so high a charge, (+2/0) may not lie in the gap at all, given the error of the correction for the cell's size.", "The remaining notes are on the crystal's structure and ground state.", "Learned potentials relaxed some other structures of this formula and put them higher, and DFT didn't calculate them, so one may still be lower."]}, "run_times": {"this_property": ["Our DFT code, r²SCAN single point (8 atoms, 75 k-points): 5 s on 4 vCPUs (Intel Xeon 6975P-C).", "Our DFT code, HSE06 single point (8 atoms, 75 k-points): 35 s on 16 vCPUs (AMD EPYC).", "Our DFT code, r²SCAN single point with band energies (8 atoms, 5×5×5 k-mesh, bands at 4 k-points): 9 s on 4 vCPUs (AMD EPYC).", "Our DFT code, r²SCAN DFPT Γ-point phonons, permittivity and Born charges with their ground state (8 atoms, 147 k-points, 8×8×8 k-mesh for the density and further k-points of its own for the field's response): 74 s on 16 vCPUs (AMD EPYC).", "pydefect, finite-size charge corrections, 40 runs: 2 to 3 s each on 4 vCPUs, summing to 85 s.", "Its runs, timed or not, include those on the perfect crystal, and the semilocal search for the defect's structures."]}}